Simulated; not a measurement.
{"film": "Mo3Si", "face": "Mo₃Si(110)", "precursor": "MoBr4", "co_reactants": ["Si2Cl6", "H2"], "about": "A calculated cycle of thermal atomic layer deposition (ALD), in growth on one face of the film itself, so it says nothing of nucleation on another material. Its values are calculated, and use a measurement only where they say so. The precursor and the process may never have been tried, and volatility wasn't calculated. * marks an adsorbed species, (g) a gas and (s) a solid. Formulas show which atoms are joined, and no multiple bonds.", "caveat": "In rev-vdW-DF2's tests of this slab with Cl, CO and an adatom, a finer k-mesh than the energies' moved an energy of adsorption by up to 0.008 eV (0.5%), a wider cell (where the site was the same) by 0.005 eV (0.3%), and more held layers by 0.05 eV (3.1%), where the percentages are of those energies' mean size.", "series": ["Thermal ALD on Mo₃Si(110) with Si2Cl6 and then H2, in which the metal's precursor changes", "Thermal ALD on Mo₃Si(110) from MoBr4, in which the co-reactant changes", "Thermal ALD from MoBr4 and Si2Cl6 and then H2, in which the film or its face changes"], "conditions": "MoBr4 at 10 Pa for 2 s, then Si2Cl6 at 100 Pa for 10 s, then H2 at 100 Pa for 10 s, each followed by 5 s in vacuum.", "method": {"slab": "The slab was cut from the crystal at rev-vdW-DF2's lattice (a = 4.891 Å), and is 6.7 Å thick, with its lowest 44% of atoms held and Si outermost. In rev-vdW-DF2 it had the lowest surface energy of 15 endings of 5 low-index faces that aren't polar, each in its smallest cell, at chemical potentials midway between those of the film's equilibria with its two neighbouring solids.", "dft": "Plane-wave PAW DFT in our DFT code. Each adsorbed fragment and each step was calculated alone on a slab about 11 to 14 Å wide. Learned potentials proposed poses and paths, and rev-vdW-DF2 gave the structures and the adsorbates' harmonic vibrations. r²SCAN+rVV10, optB88-vdW and RPBE are single points on those. optB88-vdW is close kin to rev-vdW-DF2, so their agreement shows little. RPBE has no dispersion, and can leave a molecule unbound on those structures, which acts as a false barrier to its landing, so its kinetics means little for bulky precursors.", "network": "The steps were listed by rule: the loss of each ligand, the scissions of small fragments, chosen transfers of H and of ligands, and the ways to volatile products. A step outside that list may be faster. A metal complex or silane that any of our cycles doses is taken only in the pose in which it lands, even where a step makes it on the face. Some have a form that is lower by 0.2 to about 2 eV, so such a step can be far too slow.", "rates": "Harmonic transition-state theory, on the adsorbates' own modes less a saddle's lowest, with those under 50 cm⁻¹ raised to that, and ideal gases with their full entropy. There's no tunnelling, and equivalent paths count once. Diffusion and a molecule's landing in its adsorbed state are assumed to have no barrier. An atom joins or leaves a solid, with no barrier, as a bare adatom. On a flat face a lone one usually lies well above the solid, so the last ligand may leave more easily at a real step or island. A metal atom can also do so with one of the face's O, as at a kink, and in a further run with one halogen. Either can give etching, which may or may not be real. Where DFT's layers of a compound film's own elements, or of Al or Zn, gather into islands, atoms also pass straight between those and the solids, which can speed etching as well as growth, though a step's values are a lone adatom's. Other atoms first have to leave theirs.", "simulation": "Our own mean-field rate equations, with 15 sites a nm² and nothing fitted to measurements, ran from the clean face for up to 100 cycles. Residues can go on building up for thousands, so even a growth that isn't marked as still changing may later fall, or stop. By-products never return, one with a metal, Si or B but no C or H leaves no faster than its vapour pressure in that functional allows (where it isn't also a reactant, and the calculated solids and 100 Pa of O2 can make it up; RPBE's is often many powers of ten above the others', and can give false etching), and the face keeps its structure. In a cycle, residues stay on top and block the face, and a solid that their chemical potentials favour is only noted. The precursor was also run by itself, on the steps that all its cycles on this face share, and once more with its metal's carbides, nitrides, oxides and phosphides free to grow and one atomic layer of the film within reach. Any carbon of its own can also become graphite, with no barrier, in a third such run, and in no other. In those three its own O, and its N except on a nitride, are crowded as its other fragments are. No other solid has a surface of its own, so the model can miss the growth of an oxide that ends a real window. The cycles ended sooner only where they repeated exactly, or were very slow to integrate. Any others are marked as still changing if their deposit varied by over 5% plus 0.005 atoms a nm² in the last 30, unless they swing. A swing's mean can depend on the time steps. The metal and each calculated compound of the film's two elements can grow, with no barrier to nucleation or to mixing, though a bare metal atom reaches a compound only through its pure solid, and one atomic layer of the earlier film can react in each cycle, or in the whole of a reactant's run by itself. Many windows rest on that depth. Si or B that nothing takes up stays adsorbed, so its dose limits itself by assumption. Bare foreign adatoms that are under 1e-20 a site name no solid, unless the face also holds islands of them, or bare carbon chains.", "crowding": "A fragment's binding weakens as in DFT's layers of it, or of one with the same two or more atoms other than H, and steeply beyond the densest, which a small cell can make too sharp for a large ligand. Any other, and NH3, is raised by the layer's spreading pressure times its van der Waals footprint, and if it's volatile by at most its binding. Any attraction in DFT's layers is left out, unless single atoms gather into islands. A gas with a calculated vapour pressure counts as volatile above 1e-4 Pa, a sharp switch that can itself start or stop the growth. Only this cycle's own layers lend their curves, so another cycle on this face may crowd the same fragment differently. A molecule that may lie on top of the layer takes almost no room, so one that evaporates slowly can pile up past a layer. A metal complex's saddle is raised as its reactants are, and any other by the mean of its two sides. There are no hydrogen bonds between unlike species, so NH3 and H2O are hindered too much. In 5678 of our rev-vdW-DF2 calculations of a fragment or a saddle in a layer of another, made after this rule was chosen, the mean rise was 0.52 eV, and 0.80 eV by this rule, whose mean error was 0.50 eV (77% of the rises' mean size). 40% of those layers were of O, CO, Cl or F, and 75% on pure metals. A full layer can jam, since a step's products need their whole size in it, which can give a false lack of growth. Growth can be very sensitive to those sizes: making one residue 7% smaller cut one cycle's a hundredfold, and giving fragments that differ only in H their own sizes, in place of one, moved some onsets by over 200 K, in several functionals alike. The model also assumes that H crowds only H, that bare metal atoms crowd only each other, that a co-reactant's own O, N, halogen, Si, B, Al or Zn species crowd only each other (but for O beside a halide or oxide precursor), and that all the rest crowd each other. In DFT's layers those groups do crowd each other. The assumption stands in for a real layer's defects and for reactions on top of it, so the groups' amounts can add up to more than a real face holds. One further run has a single group."}, "checks_against_measurements": ["This model missed our pass mark against published processes (70% of each outcome right, and temperatures within 50 K, better than guessing their median and 75% in order). So did an earlier version, whose cases guided its changes. It ran at its own doses, on flat faces, and is fitted to no case, but wasn't built blind to any. Growth counted, self-limited or not, at any temperature that the paper tried, unless one foreign solid stayed favoured. The figures are rev-vdW-DF2's. Its new cases are too few for a pass. Of 6 processes that grew the metal, it grew it in 3, but all of those are just old cases with one more dose. In 6 that grew an oxide or a nitride, it grew no metal, but nothing else either. For 7 precursors, its temperatures of decomposition were a mean 219 K from the published ones (42% of the absolute temperature; +162 K with its sign), or 120 K (23%; +40 K) if their carbon can become graphite, against 85 K for guessing their median. Many of the published ones are only upper bounds, and one is disputed. On the old cases, which are no test of the changes, it grew the metal in 19 of the 24 that did (RPBE in 4, and rev-vdW-DF2 in 2 if every adsorbate crowds every other), and wrongly in 3 of the 11 that didn't. It was off by 78 K (16%; +58 K) in 18 lowest reported temperatures of growth, against 47 K for guessing, and by 267 K (50%; +255 K) in 8 of decomposition, or 126 K (24%; +37 K) with graphite, against 86 K. Temperatures outside 50 to 650 °C count as those ends, and without graphite 9 of the 15 precursors didn't decompose below 650 °C. Most of the processes that grew the metal burn the ligands of Ru, Rh or Ir, and none confirms the model's growth from a chloride, or of a silicide or an aluminide.", "Against the tabulated enthalpies of 26 whole reactions of 12 precursors (halides, carbonyls and RuO₄), for each molecule of precursor, the mean absolute error was 1.57 eV (47% of the mean size) in rev-vdW-DF2, 1.59 (47%) in r²SCAN+rVV10, 1.94 (57%) in optB88-vdW and 1.76 (52%) in RPBE. Every one was too far uphill in every method, so the methods' spread doesn't show this error. VASP repeated three of them in all but RPBE, and was a further 0.05 to 0.36 eV uphill (2% to 13% of the error). In rev-vdW-DF2, 93 differences between them of over 0.3 eV (5.1 on average) were 15% off, and 95% had the right sign. So rev-vdW-DF2 missed our pass mark (0.5 eV and 15%). For 3 that burn two precursors' ligands, the mean absolute error was 5.53 eV (8.9% of the mean size) in rev-vdW-DF2, 4.46 (7.1%) in r²SCAN+rVV10, 5.67 (9.1%) in optB88-vdW and 4.88 (7.8%) in RPBE. So rev-vdW-DF2 missed our pass mark (the same).", "Against 15 barriers of small molecules on Ru, Rh, Ir and NiAl, derived from measurements (three are those of functionals that match molecular beams, one of them RPBE), the mean absolute error was 0.41 eV (46% of the mean size) in rev-vdW-DF2, 0.50 (55%) in r²SCAN+rVV10, 0.35 (39%) in optB88-vdW and 0.16 (18%) in RPBE. On average rev-vdW-DF2 put the 7 from the gas 0.56 eV (77%) too low, the 5 splittings on the surface 0.29 eV (31%) too low and the 3 recombinations 0.28 eV (22%) too high. In rev-vdW-DF2, 29 differences between them of over 0.2 eV (0.87 on average) were 58% off, and 86% had the right sign. So rev-vdW-DF2 missed our pass mark (0.2 eV and 25%, with differences under 50% off and 85% right in sign). RPBE met it. Trends between faces are barely tested. No measured case had a halogen, a precursor or a large ligand, or was on Mo or a silicide.", "Against 9 binding energies of H, O and small molecules on Ru, Rh and Ir, derived from measurements, the mean absolute error was 0.33 eV (29% of the mean size) in rev-vdW-DF2, 0.49 (43%) in r²SCAN+rVV10, 0.33 (29%) in optB88-vdW and 0.29 (25%) in RPBE. In rev-vdW-DF2, all of them were too strong. RPBE's error is mostly that of NH₃ and two alkanes, which it binds too weakly or not at all. In rev-vdW-DF2, 7 differences between them of over 0.2 eV (0.61 on average) were 25% off, and 100% had the right sign. So rev-vdW-DF2 missed our pass mark (0.2 eV and 25%, with differences under 50% off and 85% right in sign). Trends between faces are barely tested. No measured case had a halogen, a precursor or a large ligand, or was on Mo or a compound."], "this_network": {"fragments": 50, "steps": {"with a saddle": 64, "with no saddle on their lowest proposed path": 1, "with an estimated top": 4, "dropped, since a fragment of theirs falls apart by itself": 2, "left out for want of a value": 1}, "layers": 8, "left_out": ["SiBr* + H* → HBr* + Si*"]}, "how_steps_are_given": "Each functional's list is the reaction energy and the barrier (electronic, in eV), and log10 of the rate constant per second at 200, 300 and 400 °C. All are for the bare face, and count from reactants that lie apart, so crowding changes them. A rate is the constant times each reactant's coverage, and a landing's is for one site at its dose's pressure. The bonds and the prefactor are rev-vdW-DF2's, and the prefactor goes with the electronic barrier at 300 °C. The lists of fastest steps rank only scissions, chosen transfers and desorption, and not additions or most other reverse steps, which may be faster.", "cycle": {"simulation": "rev-vdW-DF2's at 250 °C", "outcome": "self-limited growth; a dose converts or removes nearly all of the main solid within reach, so the amounts may depend on that assumed depth", "its last cycle's balance for each Mo atom, to two figures, without traces but with side reactions, which an endless supply of gas can make huge": "MoBr4(g) + 0.38 Si2Cl6(g) + 2.3 H2(g) → 0.0091 Mo5Si3(s) + 0.32 Mo3Si(s) + 0.31 SiBr4(g) + 0.046 SiBr3Cl(g) + 0.055 SiBr2Cl2(g) + 2.5 HBr(g) + 2.1 HCl(g)", "route": "One closed route along that cycle's net flows, for one unit of Mo3Si. Others run beside it, so its net reaction needn't be the balance.", "net": {"reaction": "3 MoBr4(g) + 1/2 Si2Cl6(g) + 15/2 H2(g) → Mo3Si(s) + 12 HBr(g) + 3 HCl(g)", "electronic energy, and free energy at 200, 300 and 400 °C with each gas at 1 bar, in eV": {"rev-vdW-DF2": [3.4, 0.74, 0.21, -0.29], "r²SCAN+rVV10": [4.59, 1.93, 1.4, 0.9], "optB88-vdW": [4.76, 2.11, 1.58, 1.08], "RPBE": [3.89, 1.23, 0.7, 0.2]}, "agreement": "The functionals agree on the sign at 300 °C, where they differ by up to 1.37 eV, or 141% of its mean size.", "by_other_methods": {"about": "Enthalpy at 298 K, partly from measurement. The gases and the solid's free atoms are in each method, in Gaussians, with rev-vdW-DF2's vibrations. The atoms condense by their elements' measured enthalpies of sublimation (CRC Handbook, 2000), and a compound forms from its elements in rev-vdW-DF2. It has no spin–orbit coupling, whose lowering of a heavy atom would put deposition further downhill. No rate or simulation uses it. Against the tabulated enthalpies of 12 reductions of gaseous halides and oxides by H₂, the mean absolute error was 0.46 eV (20% of the mean size) in ωB97M-V, 0.55 (23%) in ωB97M(2) and 0.35 (15%) in CCSD(T). So ωB97M-V missed our pass mark (0.5 eV and 15%). On the 26 reactions by which the slabs' methods were checked, the mean absolute error was 0.72 eV (21% of the mean size) in ωB97M-V, 0.85 (25%) in ωB97M(2) and 0.32 (9.4%) in CCSD(T). On the 3 that burn ligands, the mean absolute error was 1.68 eV (2.7% of the mean size) in ωB97M-V, 1.68 (2.7%) in ωB97M(2) and 0.32 (2.1%) in CCSD(T) (on the 1 that gave a value). No scored case had Rh or Ir.", "enthalpy_at_25_°C_eV": {"CCSD(T)": 0.27, "ωB97M-V": -0.05, "ωB97M(2)": 1.28}}}, "doses": [{"dose": "MoBr4", "sum": "3 MoBr4(g) → 3 MoBr3* + 3 Br*", "steps": [{"step": "MoBr4(g) → MoBr4*", "times": "3", "rev-vdW-DF2": [-3.6, 0.0, 3.6, 3.6, 3.5], "r²SCAN+rVV10": [-3.33, 0.0, 3.6, 3.6, 3.5], "optB88-vdW": [-3.52, 0.0, 3.6, 3.6, 3.5], "RPBE": [-1.73, 0.0, 3.6, 3.6, 3.5]}, {"step": "MoBr4* → MoBr3* + Br*, with no saddle by assumption", "times": "3", "note": "Many starts of MoBr4* fell apart as they relaxed on the learned potential PET-MAD, so the simulation lets it split and rejoin with no saddle, beside any path that has one. DFT didn't test that.", "reaction_energy_eV": {"rev-vdW-DF2": -0.58, "r²SCAN+rVV10": -0.58, "optB88-vdW": -0.52, "RPBE": -0.5}}]}, {"dose": "Si2Cl6", "sum": "1/2 Si2Cl6(g) + 3 Br* → SiBr3* + 3 Cl*", "steps": [{"step": "Si2Cl6(g) → Si2Cl6*", "times": "1/2", "rev-vdW-DF2": [-0.66, 0.0, 4.7, 4.7, 4.6], "r²SCAN+rVV10": [-0.71, 0.0, 4.7, 4.7, 4.6], "optB88-vdW": [-0.74, 0.0, 4.7, 4.7, 4.6], "RPBE": [0.93, 0.93, -10.2, -8.2, -6.8]}, {"step": "Si2Cl6* → 2 SiCl3*", "times": "1/2", "note": "Its top isn't a converged saddle, but is held where a learned potential's was.", "rev-vdW-DF2": [-2.06, 0.08, 12.7, 12.8, 12.9], "r²SCAN+rVV10": [-1.88, 0.56, 7.5, 8.5, 9.2], "optB88-vdW": [-2.0, 0.24, 10.9, 11.3, 11.6], "RPBE": [-2.04, 0.69, 6.2, 7.4, 8.3], "log10_prefactor": 13.5}, {"step": "SiCl3* → SiCl2* + Cl*", "rev-vdW-DF2": [0.09, 0.33, 9.5, 10.1, 10.6], "r²SCAN+rVV10": [0.09, 0.42, 8.7, 9.4, 10.0], "optB88-vdW": [0.14, 0.35, 9.3, 10.0, 10.4], "RPBE": [0.15, 0.45, 8.3, 9.2, 9.7], "bonds_at_the_saddle": "Si–Cl 3.01 Å", "log10_prefactor": 13.1}, {"step": "SiCl2* + Br* → SiBrCl2*", "rev-vdW-DF2": [-0.02, 0.17, 10.8, 11.1, 11.3], "r²SCAN+rVV10": [-0.01, 0.23, 10.2, 10.6, 10.9], "optB88-vdW": [-0.07, 0.16, 10.9, 11.2, 11.4], "RPBE": [-0.09, 0.23, 10.2, 10.6, 10.9], "bonds_at_the_saddle": "Si–Br 3.02 Å", "log10_prefactor": 12.6}, {"step": "SiBrCl2* → SiBrCl* + Cl*", "rev-vdW-DF2": [0.09, 0.33, 9.5, 10.1, 10.5], "r²SCAN+rVV10": [0.1, 0.41, 8.6, 9.4, 9.9], "optB88-vdW": [0.15, 0.35, 9.3, 9.9, 10.4], "RPBE": [0.16, 0.44, 8.3, 9.1, 9.7], "bonds_at_the_saddle": "Cl–Si 3.09 Å", "log10_prefactor": 13.0}, {"step": "SiBrCl* + Br* → SiBr2Cl*", "rev-vdW-DF2": [-0.03, 0.17, 10.8, 11.1, 11.3], "r²SCAN+rVV10": [0.0, 0.23, 10.1, 10.6, 10.9], "optB88-vdW": [-0.06, 0.16, 10.9, 11.2, 11.4], "RPBE": [0.0, 0.24, 10.1, 10.5, 10.8], "bonds_at_the_saddle": "Si–Br 3.11 Å", "log10_prefactor": 12.6}, {"step": "SiBr2Cl* → SiBr2* + Cl*", "rev-vdW-DF2": [0.18, 0.42, 8.2, 9.0, 9.6], "r²SCAN+rVV10": [0.15, 0.49, 7.5, 8.4, 9.1], "optB88-vdW": [0.2, 0.42, 8.3, 9.1, 9.6], "RPBE": [0.14, 0.44, 8.1, 8.9, 9.5], "bonds_at_the_saddle": "Cl–Si 3.07 Å", "log10_prefactor": 12.7}, {"step": "SiBr2* + Br* → SiBr3*", "rev-vdW-DF2": [-0.01, 0.18, 10.7, 11.1, 11.3], "r²SCAN+rVV10": [0.02, 0.25, 10.0, 10.5, 10.8], "optB88-vdW": [-0.04, 0.16, 10.9, 11.2, 11.4], "RPBE": [0.02, 0.25, 10.0, 10.5, 10.8], "bonds_at_the_saddle": "Si–Br 3.12 Å", "log10_prefactor": 12.6}]}, {"dose": "H2", "sum": "3 MoBr3* + SiBr3* + 15/2 H2(g) + 3 Cl* → Mo3Si(s) + 12 HBr(g) + 3 HCl(g)", "steps": [{"step": "SiBr3* → SiBr2* + Br*", "rev-vdW-DF2": [0.01, 0.19, 10.7, 11.0, 11.3], "r²SCAN+rVV10": [-0.02, 0.22, 10.3, 10.8, 11.1], "optB88-vdW": [0.04, 0.2, 10.6, 11.0, 11.2], "RPBE": [-0.02, 0.22, 10.4, 10.8, 11.1], "bonds_at_the_saddle": "Si–Br 3.12 Å", "log10_prefactor": 12.7}, {"step": "MoBr3* → MoBr2* + Br*", "times": "3", "rev-vdW-DF2": [0.01, 0.18, 10.6, 10.9, 11.1], "r²SCAN+rVV10": [0.03, 0.22, 10.1, 10.5, 10.8], "optB88-vdW": [0.02, 0.16, 10.8, 11.1, 11.3], "RPBE": [-0.09, 0.12, 11.2, 11.4, 11.6], "bonds_at_the_saddle": "Mo–Br 4.12 Å", "log10_prefactor": 12.5}, {"step": "MoBr2* → MoBr* + Br*", "times": "3", "rev-vdW-DF2": [0.3, 0.4, 8.6, 9.3, 9.9], "r²SCAN+rVV10": [0.32, 0.45, 8.0, 8.9, 9.4], "optB88-vdW": [0.3, 0.37, 8.8, 9.5, 10.0], "RPBE": [0.06, 0.22, 10.4, 10.9, 11.2], "bonds_at_the_saddle": "Mo–Br 3.88 Å", "log10_prefactor": 12.8}, {"step": "SiBr2* → SiBr* + Br*", "rev-vdW-DF2": [-0.09, 0.26, 10.3, 10.7, 11.1], "r²SCAN+rVV10": [-0.12, 0.33, 9.5, 10.1, 10.6], "optB88-vdW": [-0.05, 0.26, 10.2, 10.7, 11.1], "RPBE": [-0.13, 0.29, 9.9, 10.5, 10.8], "bonds_at_the_saddle": "Br–Si 2.94 Å", "log10_prefactor": 13.0}, {"step": "H2(g) → H2*", "times": "15/2", "rev-vdW-DF2": [-0.38, 0.0, 5.8, 5.7, 5.7], "r²SCAN+rVV10": [-0.45, 0.0, 5.8, 5.7, 5.7], "optB88-vdW": [-0.32, 0.0, 5.8, 5.7, 5.7], "RPBE": [-0.16, 0.0, 4.8, 4.7, 4.7]}, {"step": "SiBr* → Br* + Si*", "rev-vdW-DF2": [-0.27, 0.19, 10.6, 10.9, 11.2], "r²SCAN+rVV10": [-0.21, 0.3, 9.4, 10.0, 10.4], "optB88-vdW": [-0.2, 0.22, 10.3, 10.7, 11.0], "RPBE": [0.01, 0.42, 8.2, 8.9, 9.5], "bonds_at_the_saddle": "Si–Br 2.46 Å", "log10_prefactor": 12.6}, {"step": "MoBr* → Mo* + Br*", "times": "3", "rev-vdW-DF2": [0.85, 0.85, 3.4, 5.0, 6.1], "r²SCAN+rVV10": [0.94, 0.96, 2.2, 4.0, 5.3], "optB88-vdW": [0.87, 0.87, 3.2, 4.9, 6.0], "RPBE": [1.0, 1.03, 1.5, 3.4, 4.8], "bonds_at_the_saddle": "Mo–Br 4.01 Å", "log10_prefactor": 12.5}, {"step": "H2* → 2 H*", "times": "15/2", "rev-vdW-DF2": [0.2, 0.24, 10.7, 11.1, 11.3], "r²SCAN+rVV10": [0.16, 0.26, 11.1, 11.4, 11.6], "optB88-vdW": [0.27, 0.27, 9.9, 10.4, 10.7], "RPBE": [0.3, 0.3, 9.7, 10.2, 10.6], "bonds_at_the_saddle": "H–H 1.39 Å", "log10_prefactor": 13.2}, {"step": "Br* + H* → HBr*", "times": "12", "rev-vdW-DF2": [0.98, 1.0, 3.0, 4.8, 6.0], "r²SCAN+rVV10": [1.03, 1.08, 2.1, 4.0, 5.4], "optB88-vdW": [0.95, 0.98, 3.2, 5.0, 6.2], "RPBE": [0.87, 0.95, 3.5, 5.2, 6.4], "bonds_at_the_saddle": "Br–H 1.58 Å", "log10_prefactor": 13.5}, {"step": "HBr* → HBr(g)", "times": "12", "rev-vdW-DF2": [0.37, 0.37, 11.2, 11.7, 12.1], "r²SCAN+rVV10": [0.39, 0.39, 10.9, 11.5, 11.9], "optB88-vdW": [0.38, 0.38, 11.1, 11.6, 12.0], "RPBE": [-0.09, 0.0, 13.0, 13.1, 13.1], "log10_prefactor": 15.0}, {"step": "Cl* + H* → HCl*", "times": "3", "rev-vdW-DF2": [0.87, 0.92, 4.7, 6.5, 7.7], "r²SCAN+rVV10": [0.9, 0.96, 4.3, 6.1, 7.4], "optB88-vdW": [0.83, 0.88, 5.1, 6.8, 8.0], "RPBE": [0.72, 0.74, 6.5, 8.0, 9.1], "bonds_at_the_saddle": "Cl–H 1.33 Å", "log10_prefactor": 14.6}, {"step": "HCl* → HCl(g)", "times": "3", "rev-vdW-DF2": [0.29, 0.29, 11.6, 12.0, 12.2], "r²SCAN+rVV10": [0.32, 0.32, 11.2, 11.7, 12.0], "optB88-vdW": [0.3, 0.3, 11.5, 11.9, 12.2], "RPBE": [-0.12, 0.0, 13.0, 13.1, 13.1], "log10_prefactor": 14.5}, {"step": "Mo* → Mo(s)", "times": "3", "reaction_energy_eV": {"rev-vdW-DF2": -1.19, "r²SCAN+rVV10": -1.27, "optB88-vdW": -1.19, "RPBE": -1.09}}, {"step": "5/3 Mo(s) + Si* → 1/3 Mo5Si3(s)", "times": "9/5", "reaction_energy_eV": {"rev-vdW-DF2": -0.64, "r²SCAN+rVV10": -0.76, "optB88-vdW": -0.61, "RPBE": -0.73}}, {"step": "3/4 Mo5Si3(s) → 5/4 Mo3Si(s) + Si*", "times": "4/5", "reaction_energy_eV": {"rev-vdW-DF2": 0.36, "r²SCAN+rVV10": 0.43, "optB88-vdW": 0.37, "RPBE": 0.46}}]}]}, "competing_reactions": {"fastest_steps_of_each_reactant_and_ligand": {"MoBr4*": [{"step": "MoBr4* → MoBr3* + Br*, with no saddle by assumption", "values": "as above"}, {"step": "MoBr4* → MoBr3* + Br*", "rev-vdW-DF2": [-0.58, 0.17, 11.0, 11.3, 11.6], "r²SCAN+rVV10": [-0.58, 0.17, 11.0, 11.3, 11.5], "optB88-vdW": [-0.52, 0.23, 10.4, 10.8, 11.1], "RPBE": [-0.5, 0.31, 9.5, 10.0, 10.4], "bonds_at_the_saddle": "Mo–Br 2.91 Å", "log10_prefactor": 12.8}, {"step": "MoBr4* + Si* → MoBr3* + SiBr*", "rev-vdW-DF2": [-0.31, 0.48, 7.5, 8.5, 9.1], "r²SCAN+rVV10": [-0.37, 0.53, 7.1, 8.1, 8.8], "optB88-vdW": [-0.32, 0.45, 7.9, 8.8, 9.4], "RPBE": [-0.51, 0.42, 8.2, 9.0, 9.6], "bonds_at_the_saddle": "Mo–Br 3.81 Å, Br–Si 2.80 Å", "log10_prefactor": 12.7}, {"step": "MoBr4* → MoBr4(g)", "rev-vdW-DF2": [3.6, 3.6, -18.9, -12.4, -7.8], "r²SCAN+rVV10": [3.33, 3.33, -16.0, -10.0, -5.8], "optB88-vdW": [3.52, 3.52, -18.0, -11.7, -7.2], "RPBE": [1.73, 1.73, 1.1, 4.1, 6.2], "log10_prefactor": 19.3}], "Si2Cl6*": [{"step": "Si2Cl6* → 2 SiCl3*", "values": "as above"}, {"step": "Si2Cl6* → SiCl2SiCl3* + Cl*", "note": "Its top is the highest of several saddles.", "rev-vdW-DF2": [-1.39, 0.02, 11.9, 12.0, 12.0], "r²SCAN+rVV10": [-1.23, 0.07, 11.5, 11.6, 11.7], "optB88-vdW": [-1.33, 0.05, 11.6, 11.7, 11.8], "RPBE": [-1.27, 0.13, 10.8, 11.1, 11.2], "bonds_at_the_saddle": "Si–Cl 2.13 Å", "log10_prefactor": 12.2}, {"step": "Si2Cl6* → Si2Cl6(g)", "rev-vdW-DF2": [0.66, 0.66, 10.9, 11.9, 12.6], "r²SCAN+rVV10": [0.71, 0.71, 10.4, 11.5, 12.3], "optB88-vdW": [0.74, 0.74, 10.0, 11.2, 12.0], "RPBE": [-0.93, 0.0, 13.0, 13.1, 13.1], "log10_prefactor": 17.7}], "H2*": [{"step": "H2* → H2(g)", "rev-vdW-DF2": [0.38, 0.38, 11.6, 12.2, 12.5], "r²SCAN+rVV10": [0.45, 0.45, 10.9, 11.5, 12.0], "optB88-vdW": [0.32, 0.32, 12.2, 12.6, 12.9], "RPBE": [0.16, 0.16, 13.0, 13.1, 13.1], "log10_prefactor": 15.5}, {"step": "H2* → 2 H*", "values": "as above"}, {"step": "H2* + Br* → HBr* + H*", "rev-vdW-DF2": [1.18, 1.18, 1.1, 3.3, 4.9], "r²SCAN+rVV10": [1.19, 1.23, 0.7, 2.9, 4.5], "optB88-vdW": [1.22, 1.22, 0.6, 2.9, 4.6], "RPBE": [1.17, 1.17, 1.2, 3.4, 4.9], "bonds_at_the_saddle": "H–H 4.16 Å, H–Br 1.45 Å", "log10_prefactor": 13.7}]}, "the_precursor_alone": {"about": "One dose and purge of the precursor on the clean face at 400 °C, in rev-vdW-DF2's simulation.", "gases_given_off_less_taken_up_per_nm2": {"MoBr4(g)": -6.1, "SiBr4(g)": 3.8, "Br2(g)": 1.0, "MoBr3(g)": 0.0093, "Br(g)": 0.0078}, "left_on_each_nm2": {"Br*": 3.0, "MoBr3*": 1.3, "MoBr2*": 0.17}, "doubt": "For its gases to leave at 400 °C, the model's crowding has to weaken their binding: Br2's by at least 1.2 eV. On a real face they may stay, or react in another way.", "one_of_its_routes": "MoBr4(g) → MoBr3* + Br*", "steps": [{"step": "MoBr4(g) → MoBr4*", "values": "as above"}, {"step": "MoBr4* → MoBr3* + Br*, with no saddle by assumption", "values": "as above"}]}, "by_thermodynamics": {"about": "Each reactant's most favourable overall reaction by itself or with the film, whatever its rate, among the calculated solids and this network's gases, by rev-vdW-DF2's free energy at 300 °C.", "MoBr4": {"reaction": "1/5 Mo3Si(s) + MoBr4(g) → 8/5 MoBr2(s) + 1/5 SiBr4(g)", "electronic energy, and free energy at 200, 300 and 400 °C with each gas at 1 bar, in eV": {"rev-vdW-DF2": [-2.24, -1.24, -1.04, -0.85], "r²SCAN+rVV10": [-2.16, -1.15, -0.96, -0.76], "optB88-vdW": [-2.36, -1.35, -1.16, -0.96], "RPBE": [-0.94, 0.06, 0.26, 0.45]}, "agreement": "The functionals disagree on the sign at 300 °C, where they differ by up to 1.42 eV, or 166% of its mean size."}, "Si2Cl6": {"reaction": "5/8 Mo3Si(s) + Si2Cl6(g) → 3/8 Mo5Si3(s) + 3/2 SiCl4(g)", "electronic energy, and free energy at 200, 300 and 400 °C with each gas at 1 bar, in eV": {"rev-vdW-DF2": [-0.46, -0.73, -0.78, -0.82], "r²SCAN+rVV10": [-0.54, -0.81, -0.86, -0.91], "optB88-vdW": [-0.35, -0.62, -0.67, -0.72], "RPBE": [-0.49, -0.76, -0.81, -0.86]}, "agreement": "The functionals agree on the sign at 300 °C, where they differ by up to 0.19 eV, or 24% of its mean size."}, "H2": "none"}, "decomposition_in_the_gas": {"method": "Single points in Gaussian bases in our DFT code, on PBE0-D3(BJ) structures, for the single steps that a search with the learned potential OrbMol-v2 found likeliest. Saddles have transition-state theory's rates, and bonds that break without one a ceiling, from rejoining at every collision. The rates are for 10 Pa of the vapour in 100 Pa of N2, and are forward ones alone, so less is lost where the products rejoin. Surfaces, chains and routes of several steps aren't counted, and can be far faster. Against 5 measured rates of silanes' and aluminium alkyls' eliminations at high pressure, the rates were off by a mean factor of 18.1 in ωB97M-V, 19.8 in PBE0-D3(BJ) and 86.0 in r²SCAN-D4. As free-energy barriers, in ωB97M-V, 8 differences between them of over 0.2 eV (0.68 on average) were 29% off, and 100% had the right sign. So ωB97M-V missed our pass mark (tenfold, with differences under 50% off and 85% right in sign). No transition metal's rate was checked, nor the slowing at low pressure. These rates aren't in the simulation.", "MoBr4": {"fastest_at_400_°C": "MoBr4 → MoBr3 + Br", "log10 of a ceiling on the calculated channels' forward rate per second at 200, 300 and 400 °C": {"ωB97M-V": [-12.1, -7.7, -4.7], "PBE0-D3(BJ)": [-14.4, -9.6, -6.3], "r²SCAN-D4": [-16.7, -11.4, -7.8], "ωB97M(2)": [-14.8, -9.8, -6.5], "CCSD(T)": [-13.7, -9.0, -5.8]}}, "Si2Cl6": {"fastest_at_400_°C": "Si2Cl6 → SiCl4 + SiCl2", "log10 of the calculated channels' forward rate per second at 200, 300 and 400 °C": {"ωB97M-V": [-7.2, -3.5, -1.0], "PBE0-D3(BJ)": [-7.7, -3.9, -1.3], "r²SCAN-D4": [-7.7, -4.0, -1.3], "ωB97M(2)": [-8.3, -4.4, -1.7], "CCSD(T)": [-8.8, -4.8, -2.1]}}, "H2": {"fastest_at_400_°C": "H2 → 2 H", "log10 of a ceiling on the calculated channels' forward rate per second at 200, 300 and 400 °C": {"ωB97M-V": [-39.8, -31.6, -25.8], "PBE0-D3(BJ)": [-38.0, -30.1, -24.5], "r²SCAN-D4": [-39.4, -31.3, -25.6], "ωB97M(2)": [-39.8, -31.6, -25.8], "CCSD(T)": [-40.2, -31.9, -26.1]}}}}, "simulated_growth": {"about": "Simulated every 25 °C. Growth is the metal's atoms a nm² in the last cycle, and counts from 0.15. It's unlimited, as in chemical vapour deposition, if it's over 30 or if a dose of the precursor by itself still deposits over a quarter as much after 200 to 1,900 s of it, on the shared steps, which lack any traps or routes that this cycle's add. That deposit may then still be changing, by tenfold or more. What one reactant deposits otherwise is named at about that share, and etching is a net loss of the metal. Such rates assume an endless supply of gas. Self-limited growth needn't be saturated, since the cycle may clear the residues that stop a reactant by itself. A window is where growth is self-limited, the metal's share of the deposit is within 9 at.% of the film's, the precursor doesn't go on depositing with its residues, and no foreign solid is named. One is named only if it's favoured at the end of every dose (in unlimited growth, of the precursor's), among the elements and the incomplete set of compounds, nearly all binary, that were calculated. The face also has to hold over one atom a nm² of each of its foreign elements, even if only in whole ligands, so a solid may be favoured within a window too. Of several, the one that gains most for each of its atoms is named, though another may be more stable. Where the cycles swing, and no solid passes that test in all of them, one that passes it in over half of them is named. All four functionals put every checked deposition from a halide, a carbonyl or RuO4 too far uphill, by about half of its enthalpy's mean size, so a lack of growth, or etching, may be false even where they agree.", "doubt": "Any metal from the precursor by itself grows at this compound face's rates, though it would soon cover the face, so such growth may be false. MoBr3 leaves as fast as its vapour pressure in the model allows at 400 °C in r²SCAN+rVV10. That rate is an upper bound, and the pressure can be several powers of ten off, so any etching, onset or end of growth there is unsure. Up to 400 °C the film is etched as MoBr3 in only some functionals (400 °C in RPBE), so that may be their error. At 400 °C that gas's vapour pressure is about 1e-4 Pa in rev-vdW-DF2, 1e-5 Pa in r²SCAN+rVV10, 1e-4 Pa in optB88-vdW and 1e8 Pa in RPBE. In rev-vdW-DF2 at 200 and 250 to 400 °C a dose converts or removes nearly all of the main solid in the one layer within reach, so with a deeper reach it might go on. Whether rev-vdW-DF2 has a window rests on which adsorbates are assumed to crowd each other.", "rev-vdW-DF2": {"outcomes": {"50 to 150 °C": "no growth of Mo3Si", "175 °C": "self-limited growth", "200 °C": "self-limited growth; a dose converts or removes nearly all of the main solid within reach, so the amounts may depend on that assumed depth", "225 °C": "self-limited growth", "250 to 300 °C": "self-limited growth; a dose converts or removes nearly all of the main solid within reach, so the amounts may depend on that assumed depth", "325 to 425 °C": "self-limited growth, off the film's composition; a dose converts or removes nearly all of the main solid within reach, so the amounts may depend on that assumed depth", "450 to 475 °C": "unlimited growth, with solid MoBr2 favoured; a dose converts or removes nearly all of the main solid within reach, so the amounts may depend on that assumed depth", "500 °C": "unlimited growth; a dose converts or removes nearly all of the main solid within reach, so the amounts may depend on that assumed depth", "525 to 550 °C": "unlimited growth", "575 to 650 °C": "unlimited growth, off the film's composition"}, "°C": [100, 150, 200, 250, 300, 350, 400], "Mo in a cycle": [0, 0.098, 2.0, 2.6, 3.6, 4.0, 4.2], "Si in a cycle": [0, 0.033, 0.52, 0.91, 0.92, 0.62, 0.69], "Mo from the precursor alone": [0.0095, 0, 0.0078, 0, 0.013, 0.091, 0.5], "earlier_cycles_that_did_grow_where_the_last_doesn't,_if_ten_or_more": {"150 °C": 20}, "at_150_°C_where_the_cycles_give_no_growth": {"left_on_each_nm2": {"SiBr3*": 2.9, "MoBr3*": 2.4, "Br*": 0.56, "Cl*": 0.12}, "most_limiting_step": "Br* + H* → HBr*, in the dose and purge of H2. Its barrier on the bare face is 1.00 eV. Made ten times faster both ways, it raises the growth a few cycles later from 0.098 to 0.35, the most of 13 tried that pile up no residue. Over the last 20 of 200 more cycles the mean growth is 0.52 with that haste, and 0.098 without."}}, "r²SCAN+rVV10": {"outcomes": {"50 to 175 °C": "no growth of Mo3Si", "200 °C": "self-limited growth", "225 °C": "self-limited growth, off the film's composition; a dose converts or removes nearly all of the main solid within reach, so the amounts may depend on that assumed depth", "250 to 275 °C": "self-limited growth; a dose converts or removes nearly all of the main solid within reach, so the amounts may depend on that assumed depth", "325 °C": "self-limited growth; a dose converts or removes nearly all of the main solid within reach, so the amounts may depend on that assumed depth", "350 to 375 °C": "self-limited growth, off the film's composition; a dose converts or removes nearly all of the main solid within reach, so the amounts may depend on that assumed depth", "400 to 450 °C": "self-limited growth; a dose converts or removes nearly all of the main solid within reach, so the amounts may depend on that assumed depth", "475 to 650 °C": "self-limited growth, off the film's composition; a dose converts or removes nearly all of the main solid within reach, so the amounts may depend on that assumed depth"}, "°C": [100, 150, 200, 250, 300, 350, 400], "Mo in a cycle": [0, 0.018, 0.39, 2.1, 3.0, 3.8, 3.7], "Si in a cycle": [0, 0.019, 0.16, 1.1, 1.3, 0.63, 0.75], "Mo from the precursor alone": [0, 0, 0, 0.0055, 0, 0, -0.011], "still_changing_in_the_last_cycle": "100 °C", "where_the_layer_swings_from_cycle_to_cycle_so_that_the_last_ones'_mean_is_given": "475 °C", "at_175_°C_where_the_cycles_give_no_growth": {"left_on_each_nm2": {"SiBr3*": 2.9, "MoBr3*": 2.4, "Br*": 0.48, "MoBr2*": 0.11}, "most_limiting_step": "Br* + H* → HBr*, in the dose and purge of H2. Its barrier on the bare face is 1.08 eV. Made ten times faster both ways, it raises the growth a few cycles later from 0.094 to 0.5, the most of 12 tried that pile up no residue. Over the last 20 of 200 more cycles the mean growth is 0.52 with that haste, and 0.094 without."}}, "optB88-vdW": {"outcomes": {"50 °C": "no growth of Mo3Si, with solid MoBr2 favoured", "75 °C": "no growth of Mo3Si", "100 °C": "no growth of Mo3Si, with solid MoBr2 favoured", "125 to 150 °C": "no growth of Mo3Si", "250 to 300 °C": "self-limited growth; a dose converts or removes nearly all of the main solid within reach, so the amounts may depend on that assumed depth", "325 to 425 °C": "self-limited growth, off the film's composition; a dose converts or removes nearly all of the main solid within reach, so the amounts may depend on that assumed depth", "450 °C": "self-limited growth, off the film's composition", "475 to 525 °C": "unlimited growth, off the film's composition, with solid MoBr2 favoured", "550 to 650 °C": "etching"}, "°C": [100, 150, 200, 250, 300, 350, 400], "Mo in a cycle": [0, 0.037, 0.55, 2.4, 3.6, 3.9, 3.8], "Si in a cycle": [0, 0.019, 0.18, 0.8, 0.81, 0.6, 0.59], "Mo from the precursor alone": [0.013, 0.0063, 0.0054, 0, 0, 0.011, 0.073], "at_150_°C_where_the_cycles_give_no_growth": {"left_on_each_nm2": {"SiBr3*": 2.9, "MoBr3*": 2.5, "Br*": 0.43, "Cl*": 0.17}, "most_limiting_step": "Br* + H* → HBr*, in the dose and purge of H2. Its barrier on the bare face is 0.98 eV. Made ten times faster both ways, it raises the growth a few cycles later from 0.037 to 0.16, the most of 12 tried that pile up no residue. Over the last 20 of 200 more cycles the mean growth is 0.16 with that haste, and 0.039 without."}}, "RPBE": {"outcomes": {"50 to 200 °C": "no growth of Mo3Si", "225 to 350 °C": "self-limited growth, off the film's composition", "375 °C": "no growth of Mo3Si", "400 to 450 °C": "etching", "475 to 650 °C": "etching; a dose converts or removes nearly all of the main solid within reach, so the amounts may depend on that assumed depth"}, "°C": [100, 150, 200, 250, 300, 350, 400], "Mo in a cycle": [0, 0.013, 0.092, 0.58, 0.79, 0.37, -0.64], "Si in a cycle": [0, 0, 0, 0, 0, 0, -0.21], "Mo from the precursor alone": [0.028, 0, 0, 0, -0.038, "etches all within reach", "etches all within reach"], "at_200_°C_where_the_cycles_give_no_growth": {"left_on_each_nm2": {"Br*": 4.5, "MoBr*": 0.47, "MoBr2*": 0.26}, "most_limiting_step": "Br* + H* → HBr*, in the dose and purge of H2. Its barrier on the bare face is 0.95 eV. Made ten times faster both ways, it raises the growth a few cycles later from 0.092 to 0.43, the most of 4 tried that pile up no residue. Over the last 20 of 200 more cycles the mean growth is 0.43 with that haste, and 0.092 without."}}, "rev-vdW-DF2, if every adsorbate crowds every other": {"50 to 100 °C": "no growth of Mo3Si, with solid MoBr2 favoured", "125 to 175 °C": "no growth of Mo3Si", "200 to 400 °C": "self-limited growth, off the film's composition", "425 to 475 °C": "unlimited growth, off the film's composition, with solid MoBr2 favoured", "500 to 650 °C": "unlimited growth, off the film's composition"}, "rev-vdW-DF2, if a metal atom can join or leave the film with one halogen, as at a kink": {"50 to 75 °C": "no growth of Mo3Si, with solid MoBr2 favoured", "100 to 125 °C": "no growth of Mo3Si", "150 °C": "self-limited growth, off the film's composition", "250 to 300 °C": "self-limited growth; a dose converts or removes nearly all of the main solid within reach, so the amounts may depend on that assumed depth", "325 to 425 °C": "self-limited growth, off the film's composition; a dose converts or removes nearly all of the main solid within reach, so the amounts may depend on that assumed depth", "450 to 475 °C": "unlimited growth, with solid MoBr2 favoured; a dose converts or removes nearly all of the main solid within reach, so the amounts may depend on that assumed depth", "500 °C": "unlimited growth; a dose converts or removes nearly all of the main solid within reach, so the amounts may depend on that assumed depth", "525 to 550 °C": "unlimited growth", "575 to 650 °C": "unlimited growth, off the film's composition"}}, "one_simulated_cycle": {"about": "Cycle 15 of rev-vdW-DF2's simulation at 250 °C, on each nm². Only the largest amounts are given.", "doses": [{"dose": "MoBr4", "gases_given_off_less_taken_up": {"MoBr4(g)": -4.0, "SiBr4(g)": 0.57}, "left_after_its_purge": {"SiBr3*": 3.0, "MoBr3*": 2.2, "Br*": 1.2}, "change_in_solids": {"Mo(s)": 12, "Mo3Si(s)": -3.3, "Mo5Si3(s)": -0.1}}, {"dose": "Si2Cl6", "gases_given_off_less_taken_up": {"MoBr4(g)": 1.4, "Si2Cl6(g)": -0.99, "SiBr4(g)": 0.23, "SiBr2Cl2(g)": 0.14, "SiBr3Cl(g)": 0.12, "SiBrCl3(g)": 0.0076}, "left_after_its_purge": {"Cl*": 5.1, "Br*": 2.4, "MoBr3*": 1.7, "SiBr3*": 0.66, "SiBr2Cl*": 0.1, "MoCl3*": 0.089}, "change_in_solids": {"Mo(s)": -12, "Mo3Si(s)": 3.7, "Mo5Si3(s)": 0.021}}, {"dose": "H2", "gases_given_off_less_taken_up": {"HBr(g)": 6.6, "H2(g)": -6.1, "HCl(g)": 5.5}, "left_after_its_purge": {"Br*": 3.2}, "change_in_solids": {"Mo3Si(s)": 0.45, "Mo5Si3(s)": 0.1}}]}, "simulated_window_up_to_400_°C": {"rev-vdW-DF2": "175 to 300 °C", "r²SCAN+rVV10": "200, 250 to 325 and 400 °C", "optB88-vdW": "175 to 300 °C", "RPBE": "none", "agreement": "The functionals disagree on whether there is one.", "rev-vdW-DF2, if every adsorbate crowds every other": "none", "rev-vdW-DF2, if the steps whose tops weren't found have no barrier": "175 to 300 °C", "rev-vdW-DF2, if a metal atom can join or leave the film with one halogen, as at a kink": "175 to 300 °C", "caveat": "Within rev-vdW-DF2's window, a long dose of the precursor by itself favours solid MoBr2. It might go on decomposing on that solid, which the model can't show, so a real window may end far lower.", "solids_within_a_cycle": "At 250 °C rev-vdW-DF2 favours solid MoBr2 after MoBr4, by 0.13 eV an atom. The model keeps such atoms on top, for another dose to remove, so a real film may be less pure, or that solid.", "self-limited growth, without the window's other conditions": {"rev-vdW-DF2": "175 to 400 °C", "r²SCAN+rVV10": "200 to 400 °C", "optB88-vdW": "175 to 400 °C", "RPBE": "225 to 350 °C"}}}